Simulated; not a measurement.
{"formula": "Ni2ZrTe3", "space_group": "P2_1/m", "property": "relaxed structure and formation energy", "method": {"name": "r²SCAN+rVV10", "program": "dft", "known_error": "On layered crystals in our tests, it missed measured formation enthalpies by 0.08 eV per atom and volumes by 1.9% on average. Its competing phases and elements may have used any of our builds. Put on one zero, their energies agreed within 0.13 meV per atom in nine of ten, but about one magnetic run in fifty ended in another state."}, "notes": ["A learned potential took the relaxation's first steps, and DFT finished it. No distortion of lower symmetry was looked for, except any that an order of spins or orbitals brings, so the crystal may be unstable against one.", "The values with spin–orbit coupling rest on a further run, with no atom moved and the spins started along c. All the others leave it out.", "The hull is built from a list of measured and predicted phases of these elements, in the same method. Most of those were relaxed by a learned potential and then loosely by DFT, which in a few left the potential's cell as it was.", "In our tests the cohesive energies of 22 transition metals missed by 0.4 eV per atom on average, and a compound carries its elements' errors in proportion.", "The states at the Fermi level are averaged over about 0.1 eV.", "A label such as Ni1 counts that element's sites, in the structure's order.", "Our list of phases has no other structure of this formula, so none was compared."], "caution": "Some of these results are doubtful; see the notes after them.", "structure": {"cell": {"a": 7.423, "b": 3.895, "c": 10.276, "beta": 104.68}, "sites": [["Ni", "2e", 0.0408, 0.25, 0.4294], ["Ni", "2e", 0.5882, 0.25, 0.0892], ["Zr", "2e", 0.2086, 0.25, 0.6973], ["Te", "2e", 0.5873, 0.25, 0.845], ["Te", "2e", 0.7359, 0.25, 0.5135], ["Te", "2e", 0.9506, 0.25, 0.1648]], "relaxed_in": "r²SCAN+rVV10", "before_relaxation": {"source": "a calculated one, made by putting other elements into a structure from the Materials Project or the Crystallography Open Database and relaxing it with the learned potential PET-OMat", "space_group": "P2_1/m", "cell": {"a": 7.517, "b": 3.909, "c": 10.494, "beta": 106}, "sites": [["Ni", "2e", 0.0389, 0.25, 0.4302], ["Ni", "2e", 0.5882, 0.25, 0.0892], ["Zr", "2e", 0.2101, 0.25, 0.6983], ["Te", "2e", 0.5893, 0.25, 0.8489], ["Te", "2e", 0.736, 0.25, 0.5106], ["Te", "2e", 0.952, 0.25, 0.1694]]}}, "values": {"formation_energy_eV_per_atom": -0.587, "energy_above_hull_meV_per_atom": 22, "cohesive_energy_eV_per_atom": 4.47, "band_gap_eV": 0.0, "states_at_fermi_level_per_eV_per_atom": 0.69, "unenhanced_sommerfeld_coefficient_mJ_per_K2_per_mol_of_atoms": 1.63, "density_g_per_cm3": 6.83, "volume_Å3_per_atom": 23.95, "magnetic_order": "ferromagnetic", "kind_of_order_is_decided_in_this_method": false, "net_moment_μB_per_formula_unit": 0.77, "formation_energy_with_spin_orbit_eV_per_atom": -0.581, "band_gap_with_spin_orbit_eV": 0.0, "states_at_fermi_level_with_spin_orbit_per_eV_per_atom": 0.7, "dimensions_of_bonding": 2, "is_polar": false, "nearest_neighbours_Å": {"Ni–Te": 2.51, "Ni–Zr": 2.72}, "neighbours": {"Ni1": "4 Te (2 at 2.53, 1 at 2.62 and 1 at 2.63 Å), 2 Ni at 2.59 Å and 3 Zr (1 at 2.72 and 2 at 2.77 Å) [NiTe₄ tetrahedron, angles 101 to 120°]", "Ni2": "4 Te (1 at 2.51, 2 at 2.53 and 1 at 2.60 Å), 2 Ni at 2.77 Å and 2 Zr at 3.03 Å [NiTe₄ tetrahedron, angles 92 to 119°]", "Zr": "5 Ni (1 at 2.72, 2 at 2.77 and 2 at 3.03 Å) and 5 Te (3 at 2.84 and 2 at 3.02 Å) [1 more Te at 3.54 Å]", "Te1": "3 Ni (1 at 2.51 and 2 at 2.53 Å) and 1 Zr at 2.84 Å", "Te2": "3 Ni (2 at 2.53 and 1 at 2.62 Å) and 2 Zr at 3.02 Å", "Te3": "2 Ni at 2.60 and 2.63 Å and 2 Zr at 2.84 Å"}, "shortest_distances_of_other_pairs_Å": {"Zr–Zr": 3.9}, "lowest_mixture_of_other_formulas": [{"formula": "Ni5Zr3Te6", "space_group": "Cm", "share_of_atoms": 0.583, "formation_energy_eV_per_atom": -0.702, "structure_is_from": "our own calculations"}, {"formula": "Ni3Te4", "space_group": "Fd-3m", "share_of_atoms": 0.292, "formation_energy_eV_per_atom": -0.23, "structure_is_by_analogy": true}, {"formula": "ZrTe2", "space_group": "P-3m1", "share_of_atoms": 0.125, "formation_energy_eV_per_atom": -1.057, "structure_is_from": "the Materials Project"}], "energy_above_that_mixture_meV_per_atom": 22}, "notes_on_the_results": {"notes": ["Another state ties with parallel spins, which are shown by convention.", "Through its 4 Te, Ni1 shares edges with 2 Ni and 3 Zr, and corners with 3 Ni (Ni–Te–Ni 101 to 106°) and 2 Zr. Through its 4 Te, Ni2 shares edges with 2 Ni and 2 Zr, and corners with 3 Ni (Ni–Te–Ni 101 to 106°) and 1 Zr. Through its 5 Te, Zr shares edges with 5 Ni and 2 Zr, and corners with 3 Ni.", "The strongest bonds, judged by their lengths, form layers, and the shortest contact between those is Te–Te at 3.84 Å.", "The formation energy is relative to ferromagnetic fcc Ni, ω-Zr (lower in r²SCAN+rVV10 than its usual form) and trigonal Te.", "The relaxed crystal is itself among the listed phases, one from OQMD.", "The magnetic order is undecided, since the lowest states are too close to rank with confidence. DFT often gives a metal weak moments that the real one lacks, so this one's may not be real."]}, "run_times": {"relaxation_and_ground_state": ["r²SCAN+rVV10 single point (12 atoms, 36 k-points, spin-polarised): 25 s on 4 vCPUs (AMD EPYC).", "r²SCAN+rVV10 single point, 19 runs (light settings): from 8 s (12 atoms, 150 k-points) to 98 s (24 atoms, 90 k-points, spin-polarised) on 16 vCPUs (AMD EPYC), summing to 12 min.", "r²SCAN+rVV10 relaxation, 5 runs (spin-polarised): from 39 s (12 atoms, 140 k-points, 7 steps) to 2.5 min (24 atoms, 168 k-points, 6 steps) on 16 vCPUs (AMD EPYC), summing to 7.2 min.", "r²SCAN+rVV10 single point, 13 runs (spin-polarised, light settings): from 49 s (24 atoms, 84 k-points) to 5.8 min (24 atoms, 100 k-points) on 16 vCPUs (AMD EPYC), summing to 35 min.", "r²SCAN+rVV10 single point with band energies (12 atoms, 336 k-points, bands at 234 k-points, spin-polarised): 54 s on 16 vCPUs (AMD EPYC).", "r²SCAN+rVV10 single point with density of states (12 atoms, 70 k-points, 560-point k-mesh for the density of states, spin-polarised): 34 s on 16 vCPUs (AMD EPYC).", "r²SCAN+rVV10+SOC single point with density of states (12 atoms, 70 k-points, 560-point k-mesh for the density of states): 91 s on 16 vCPUs (AMD EPYC).", "Together these used 15 vCPU-hours."]}}